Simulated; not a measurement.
{"material": "amorphous Si₆₃Ge₂₆Nb₁₁ oxide", "nominal_atomic_percent": {"Ge": 8.51, "Nb": 3.6, "O": 67.27, "Si": 20.62}, "how_its_cells_were_made": "The learned potential PET-MAD-S 1.6 cooled 6 melts of about 100 atoms (starting temperature 4100 to 4400 K) at 89 to 96 K/ps, with its pressure corrected to DFT's, to 45% of their starting temperature, and then to 300 K in a few ps. VASP, in r²SCAN+rVV10 without spin, then relaxed each glass's atoms and volume at 0 K. Springs kept the hot anions from pairing. So fast a quench leaves more disorder than a real glass has, and the composition may really crystallise or unmix.", "cell": "Number 4 of 6. One cell's values scatter about the glass's.", "atoms_in_the_cell": {"Ge": 9, "Nb": 2, "O": 65, "Si": 21}, "structure": {"method": "A learned potential's quench, last relaxed in r²SCAN+rVV10 by our DFT code.", "cubic_cell_side_angstrom": 11.404, "positions_angstrom": {"Ge": [[1.9, 3.05, 2.72], [9.85, 4.62, 9.59], [3.38, 1.98, 0.11], [0.21, 5.11, 7.25], [0.67, 11.38, 2.72], [6.06, 4.16, 2.72], [8.95, 6.67, 7.7], [11.01, 10.12, 0.31], [10.44, 6.99, 0.41]], "Nb": [[8.41, 0.04, 10.07], [3.42, 3.22, 5.81]], "O": [[7.45, 1.6, 10.38], [1.85, 10.49, 3.7], [6.96, 4.07, 11.18], [4.49, 11.16, 3.42], [1.98, 2.88, 6.67], [4.68, 2.94, 10.88], [2.36, 3.06, 1.03], [10.51, 0.15, 3.49], [6.05, 2.43, 2.78], [8.22, 6.85, 6.15], [8.5, 5.25, 8.64], [8.54, 8.04, 8.7], [0.58, 6.98, 1.24], [9.39, 0.42, 8.55], [4.09, 0.77, 1.11], [3.95, 7.66, 11.12], [7.7, 6.93, 3.6], [4.88, 9.71, 1.17], [7.73, 4.57, 2.52], [11.05, 10.19, 7.42], [4.73, 1.99, 6.43], [10.64, 6.59, 7.35], [9.42, 3.33, 10.68], [3.71, 7.22, 8.5], [8.21, 1.22, 3.84], [9.16, 6.42, 1.44], [2.73, 1.23, 10.1], [10.24, 2.81, 4.27], [3.71, 8.94, 4.48], [1.35, 1.52, 3.23], [0.25, 4.66, 5.58], [3.17, 3.32, 3.91], [9.87, 5.4, 3.8], [7.25, 10.02, 9.78], [3.46, 10.11, 10.4], [10.62, 5.92, 10.45], [3.57, 6.37, 4.16], [1.29, 8.32, 8.45], [0.24, 10.17, 10.05], [3.45, 11.22, 5.79], [8.24, 2.17, 1.34], [10.96, 3.96, 8.4], [4.44, 0.11, 8.3], [7.08, 9.04, 4.97], [1.71, 5.7, 7.88], [11.39, 9.41, 2.07], [5.74, 6.91, 5.52], [8.52, 10.25, 6.71], [6.63, 0.12, 1.91], [9.93, 0.86, 5.95], [1.49, 7.76, 3.57], [5.59, 4.62, 4.3], [6.08, 11.24, 6.2], [6.08, 7.61, 9.65], [6.37, 9.02, 7.51], [10.06, 8.61, 11.33], [0.66, 4.25, 2.99], [0.6, 0.09, 0.96], [4.05, 4.97, 6.32], [9.48, 11.13, 0.08], [1.99, 10.84, 8.3], [4.84, 5.42, 10.2], [2.38, 8.95, 1.26], [2.31, 7.58, 6.16], [5.08, 4.77, 1.42]], "Si": [[7.2, 7.43, 5.05], [9.79, 11.14, 7.09], [3.33, 10.51, 4.33], [9.76, 1.27, 4.38], [4.74, 5.75, 5.08], [4.65, 0.4, 6.71], [8.65, 5.85, 2.85], [1.15, 8.25, 2.07], [3.16, 11.28, 9.31], [5.04, 11.15, 1.9], [3.65, 9.13, 0.28], [2.26, 7.22, 7.75], [10.95, 4.26, 4.18], [5.36, 4.34, 11.26], [0.75, 9.84, 8.58], [4.61, 6.97, 9.82], [2.73, 7.67, 4.61], [8.0, 2.86, 11.3], [6.99, 9.93, 6.31], [7.05, 8.64, 8.91], [7.33, 1.46, 2.5]]}}, "density": {"method": "The volume that VASP's r²SCAN+rVV10 gave after the learned potential's quench.", "known_error": "It was 4% from the measured density (root mean square) in 45 oxide glasses and dense films.", "g_per_cm3": 2.76}, "thermal_conductivity": {"method": "Calculated by the harmonic theory of Allen and Feldman, in r²SCAN+rVV10 without spin, by our plane-wave PAW DFT code. That relaxed the cell's atoms again at its volume, to 0.003 eV/Å, and found its force constants by perturbation theory, at 500 eV and Γ. They were interpolated to 4×4×4 wavevectors, with the long-ranged forces of the Born charges. A mode's diffusivity sums its couplings to the others by the heat flux, and we gave that sum's delta function a Gaussian's standard deviation of 1.4 meV, which is four spacings of the lower half of the modes. The modes have Bose–Einstein statistics, and the structure is frozen at every temperature. Anharmonicity, the long free paths of sound waves, any electrons' heat and a film's interfaces are left out.", "known_error": "It usually reads low, and it failed its check on films. For about 55 bulk oxide glasses at room temperature, it gave a median 0.8 of the measured value, and 0.65 to 1.1 for eight in ten. About a quarter of those were measured as diffusivities, which we multiplied by our own heat capacities. For 19 oxide and nitride films the median was 0.8 too, but that range was 0.5 to 1.6, and it predicted the changes between one laboratory's films no better than assuming none. In–Zn and In–Ga–Zn oxides read 0.45 to 0.75, and no oxide of Hf or Zr could be checked. Other temperatures are nearly unchecked, and the cold values can be much lower still, as Si₃N₄'s was at 100 K.", "at_300_k_w_per_m_k": 0.74, "along_x_y_and_z_at_300_k_w_per_m_k": [0.722, 0.691, 0.807], "by_temperature_w_per_m_k": {"100 K": 0.424, "150 K": 0.556, "200 K": 0.64, "250 K": 0.697, "300 K": 0.74, "400 K": 0.799, "500 K": 0.836, "600 K": 0.86}}, "dielectric_response": {"method": "Perturbation theory in r²SCAN+rVV10 by our DFT code, on a shifted 2×2×2 mesh, with the ions' part from the harmonic modes at Γ. One soft mode can dominate that part in a cell.", "known_error": "These weren't themselves checked against measurements. In 356 oxide cells both constants were a median 2% above those of a method in VASP, whose static constant erred by about 25% against measured oxides. That one was 1.6 to 1.8 times too high for five of nine films with much La or Zr, and only 0.4 to 0.6 of the four highest measured constants, those of Nb₂O₅, SrTa₂O₆, LaLuO₃ and a bismuth borate.", "electronic_dielectric_constant": 2.36, "static_dielectric_constant": 4.68, "mean_born_charges_e": {"Ge": 3.28, "Nb": 3.92, "O": -1.66, "Si": 3.35}}, "run_times": ["r²SCAN+rVV10 relaxation, perturbation theory with a field and Allen–Feldman sums in our DFT code (97 atoms): 462 s on 16 vCPUs (AMD EPYC)."]}